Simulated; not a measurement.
{"formula": "Pd2Ag5Al", "space_group": "Pbam", "property": "electric field gradients and quadrupole couplings", "method": {"name": "r²SCAN", "program": "our DFT code", "known_error": "In our tests on 74 crystals, 83 quadrupole couplings of various elements lay typically 10% from the measured ones, and within 25% four times in five, though small ones can be far off."}, "notes": ["The gradients are for atoms at rest. Vzz is the tensor's principal value of largest size. A coupling is the size of eQVzz/h, for the isotope's tabulated quadrupole moment Q (Stone, IAEA, INDC(NDS)-0833, 2021). A site's number counts its element's sites in the structure's order.", "The gradient at Pd is what is left of large parts that cancel. In our repeats of gradients over 0.3 × 10²¹ V/m² that passed our other checks, our DFT code's and VASP's sizes differed by over a quarter at 3 of 36 sites of Pd and 12 of 55 of Pt."], "caution": "Some of these results are doubtful; see the notes after them.", "values": {"sites": {"Pd": {"Vzz_1e21_V_per_m2": 4.75, "asymmetry": 0.59, "isotope": "105Pd", "quadrupole_coupling_size_MHz": 75.8, "highest_NQR_line_MHz": 21.4}, "Ag1": {"Vzz_1e21_V_per_m2": 4.19, "asymmetry": 0.29}, "Ag2": {"Vzz_1e21_V_per_m2": 3.94, "asymmetry": 0.32}, "Ag3": {"Vzz_1e21_V_per_m2": 2.55, "asymmetry": 0.28}, "Al": {"Vzz_1e21_V_per_m2": 2.66, "asymmetry": 0.51, "Vzz_axis": "at 90° to its shortest bond (to Pd)", "isotope": "27Al", "quadrupole_coupling_size_MHz": 9.41, "highest_NQR_line_MHz": 2.7}}}, "structure": {"cell": {"a": 5.719, "b": 11.356, "c": 4.002}, "sites": [["Pd", "4g", 0.1885, 0.3948, 0], ["Ag", "2b", 0, 0, 0.5], ["Ag", "4g", 0.1997, 0.1351, 0], ["Ag", "4h", 0.0536, 0.7486, 0.5], ["Al", "2d", 0, 0.5, 0.5]], "relaxed_in": "r²SCAN", "starting_structure": "a guess, made by putting other elements into a known structure and scaling its cell"}, "ground_state": {"method": "r²SCAN", "program": "our DFT code", "energy_above_hull_meV_per_atom": 100, "magnetic_order": "none"}, "notes_on_the_results": {"notes": ["By Löwdin's projections, Al's p orbital along the axis of Vzz holds 0.78 electrons, and the two across it 0.82 each on average. These counts move charge from anions to cations, so they compare only between sites with like neighbours, and to about 0.03 electron. In our tests an imbalance of under 0.2 electron followed the gradient poorly.", "At Pd, Ag1, Ag2 and Ag3, a coarser mesh of k-points may change the gradient by up to a quarter, or by 0.04 × 10²¹ V/m² where it is small."]}, "run_times": {"this_property": ["Our DFT code, r²SCAN single point with electric field gradients, 2 runs (16 atoms): 8 s (324 k-points) and 40 s (704 k-points) on 16 vCPUs.", "Our DFT code, r²SCAN single point (16 atoms, 324 k-points): 11 s on 16 vCPUs (AMD EPYC).", "Together these used 16 vCPU-minutes."]}}